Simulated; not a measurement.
{"formula": "Pd5InTe", "space_group": "P4/mmm", "property": "electric field gradients and quadrupole couplings", "method": {"name": "r²SCAN", "program": "our DFT code", "known_error": "In our tests on 74 crystals, 83 quadrupole couplings of various elements lay typically 10% from the measured ones, and within 25% four times in five, though small ones can be far off."}, "notes": ["The gradients are for atoms at rest. Vzz is the tensor's principal value of largest size. A coupling is the size of eQVzz/h, for the isotope's tabulated quadrupole moment Q (Stone, IAEA, INDC(NDS)-0833, 2021). A site's number counts its element's sites in the structure's order.", "Spin–orbit coupling is left out, which can move the gradients at and beside In and Te. In our tests it moved some heavy elements' by next to nothing, and Bi's in Bi₂Se₃ by over half."], "caution": "Some of these results are doubtful; see the notes after them.", "values": {"sites": {"Pd1": {"Vzz_1e21_V_per_m2": -1.78, "asymmetry": 0.0, "isotope": "105Pd", "quadrupole_coupling_size_MHz": 28.4, "highest_NQR_line_MHz": 8.53}, "Pd2": {"Vzz_1e21_V_per_m2": 2.98, "asymmetry": 0.25, "isotope": "105Pd", "quadrupole_coupling_size_MHz": 47.5, "highest_NQR_line_MHz": 14.1}, "In": {"Vzz_1e21_V_per_m2": -1.26, "asymmetry": 0.0, "Vzz_axis": "along c", "isotope": "115In", "quadrupole_coupling_size_MHz": 23.5, "highest_NQR_line_MHz": 3.91}, "Te": {"Vzz_1e21_V_per_m2": 4.89, "asymmetry": 0.0}}}, "structure": {"cell": {"a": 4.089, "c": 7.346}, "sites": [["Pd", "1a", 0, 0, 0], ["Pd", "4i", 0, 0.5, 0.2646], ["In", "1c", 0.5, 0.5, 0], ["Te", "1b", 0, 0, 0.5]], "relaxed_in": "r²SCAN", "starting_structure": "a calculated one from the Alexandria database"}, "ground_state": {"method": "r²SCAN", "program": "our DFT code", "energy_above_hull_meV_per_atom": 2, "magnetic_order": "none"}, "notes_on_the_results": {"notes": ["At In, a coarser mesh of k-points changes the gradient by 8%.", "By Löwdin's projections, In's p orbital along the axis of Vzz holds 0.72 electrons, and the two across it 0.67 each on average. These counts move charge from anions to cations, so they compare only between sites with like neighbours, and to about 0.03 electron. In our tests an imbalance of under 0.2 electron followed the gradient poorly.", "The gradient at Pd1 and Pd2 is what is left of large parts that cancel. In our repeats of gradients over 0.3 × 10²¹ V/m² that passed our other checks, our DFT code's and VASP's sizes differed by over a quarter at 3 of 36 sites of Pd and 12 of 55 of Pt.", "At Pd1, Pd2 and Te, a coarser mesh of k-points may change the gradient by up to a quarter, or by 0.04 × 10²¹ V/m² where it is small."]}, "run_times": {"this_property": ["Our DFT code, r²SCAN single point with electric field gradients (7 atoms, 3,150 k-points): 13 s on 16 vCPUs (AMD EPYC).", "Our DFT code, r²SCAN single point with electric field gradients (7 atoms, 1,452 k-points): 21 s on 4 vCPUs (AMD EPYC).", "Our DFT code, r²SCAN single point (7 atoms, 720 k-points): 18 s on 4 vCPUs (AMD EPYC).", "Together these used 6.1 vCPU-minutes."]}}